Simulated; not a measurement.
{"material": "NbZn₃ on ZnO(0001)", "family": "contacts to zinc oxide and gallium oxide", "design": {"semiconductor": "ZnO", "face": "(0001)", "contact": "NbZn3"}, "name": "NbZn₃ on ZnO(0001)", "semiconductor": "ZnO", "semiconductor_face": "(0001)", "contact": "NbZn3", "contact_structure": "relaxed from COD 2310977", "contact_space_group": "Pm-3m", "spin": "none, so any magnetic order is left out", "terminating_element": null, "segregated_element": null, "method": "Periodic cells of alternating semiconductor and contact, each with two interfaces and its own orientation of the contact, which takes the strain. The learned potential PET-MAD chose each cell's endings and arrangement. Our DFT code then relaxed all but the semiconductor's middle in r²SCAN (PAW, 480 eV). A barrier joins r²SCAN's Fermi level to the bulk's HSE06 band edges through the electrostatic potential in that middle, with spin–orbit coupling in the valence edge. It is the named face's, and the interface energy is the mean of that face's and the opposite one's. The interface energy is against the bulk semiconductor and the strained contact, whose strain energy is the learned potential's, at the chemical potentials given, which are in the middle of any range that is left free, and against the pure element for any added atoms. That with no reservoir has each cell at the potentials that favour it least, of those that the two crystals allow. A relaxation has settled once its forces are under 0.12 eV/Å and the next step promises under 0.03 eV, or once they are under 0.35 eV/Å and two steps have gained under 0.03 eV.", "check_against_measurements": {"summary": "This method failed its comparison with measurements on such contacts. Against published electron barriers of 28 contacts on ZnO and β-Ga₂O₃, it was 0.57 eV off (root mean square), and 0.28 eV too low on average. The difference between two contacts was 0.75 eV off, which is worse than the 0.25 eV of predicting none, as it makes barriers vary with the metal far more than measured ones do. Compounds and interface energies are unchecked. That comparison came before the search was made to favour stoichiometric faces, and a rerun of most of its cases was still worse than predicting none. The calculated gaps of ZnO and β-Ga₂O₃ are only 2.50 and 4.19 eV, against a measured 3.35 (as quoted in Allen's thesis, University of Canterbury, 2008) and 4.88 (as quoted by Mock et al., Physical Review B 96, 245205, 2017), so hole barriers are probably too low. So these values are this method's, and aren't known to be a real contact's.", "properties": {}}, "notes": ["on this polar face the barrier is rough, as the potential's slope in the semiconductor's middle is followed in a straight line to the face", "every interface is clean and at 0 K; the search lets the outer 3 to 4 Å of each crystal mix, which for a reactive metal can take up most or all of the contact, as that may be only 11 Å thick", "the search is short and can miss the lowest arrangement, and the barriers have no image lowering or band bending", "the k-mesh is shifted to leave out the zone's centre, so states at a band's very edge aren't sampled; a negative barrier means that the Fermi level lies in the band, and its size is rough", "VASP supplied the band edges' small steps from the k-mesh to the true extrema, and the spin–orbit shift", "in choosing the cells, any more or less O than a stoichiometric face has was priced at whichever end of the semiconductor's range of chemical potentials favours it least", "the search could add or remove outer atoms, so the element that meets the contact needn't be the one that usually ends this face"], "caution": "Some of these results are doubtful; see the notes after them.", "electron_barrier_eV": -0.08, "hole_barrier_eV": 2.58, "hse06_band_gap_eV": 2.5, "interface_energy_J_per_m2": 1.07, "interface_energy_with_no_reservoir_J_per_m2": 1.27, "values_are": "means over the cells", "cells_without_a_result": 0, "barrier_standard_error_eV": 0.58, "barrier_standard_error_is": "from these cells' scatter", "chemical_potentials_against_the_elements_eV": {"Zn": -0.14, "O": -3.14, "Nb": -0.41}, "cells": [{"contact_face": "(111)", "contact_strains_percent": [1.7, 1.7], "area_angstrom2": 27.3, "formula": "Nb5O27Zn45", "electron_barrier_eV": 0.5, "hole_barrier_eV": 2.0, "interface_energy_J_per_m2": 1.02, "rough_electron_barrier_at_the_opposite_face_eV": -0.54, "k_mesh": [6, 6, 1], "largest_force_eV_per_angstrom": 0.031, "relaxation_settled": true, "thickest_mixed_layer_angstrom": 0.0, "contact_atoms": 23, "contact_atoms_over_3.6_angstrom_from_the_semiconductors": 16, "structure_from_the_learned_potential": {"lattice_angstrom": [[0.0, 5.61, 0.0], [-4.858, -2.805, 0.0], [-1.622, -0.956, 36.823]], "species": ["Zn", "Zn", "Zn", "Nb", "Zn", "Zn", "Zn", "O", "O", "O", "Zn", "Zn", "Zn", "O", "O", "O", "Zn", "Zn", "Zn", "O", "O", "O", "Zn", "Zn", "Zn", "O", "O", "O", "Zn", "Zn", "Zn", "O", "O", "O", "Zn", "Zn", "Zn", "O", "O", "O", "Zn", "Zn", "Zn", "O", "O", "O", "Zn", "Zn", "Zn", "Zn", "O", "O", "Zn", "Zn", "O", "O", "O", "Zn", "Zn", "Zn", "O", "Nb", "Zn", "Zn", "Zn", "Zn", "Zn", "Zn", "Nb", "Zn", "Zn", "Nb", "Zn", "Zn", "Zn", "Nb", "Zn"], "cartesian_positions_angstrom": [[-2.453, 2.325, -14.845], [-2.402, -0.484, -14.847], [-4.848, -1.842, -14.848], [-4.856, 0.934, -14.829], [-1.319, 2.935, -12.701], [-0.036, 5.283, -12.702], [-3.501, 0.196, -12.699], [-1.623, 2.796, -10.788], [-0.004, 0.01, -10.79], [-3.226, 0.001, -10.788], [-3.235, 1.877, -10.118], [-1.625, 4.673, -10.118], [-4.852, -0.942, -10.118], [-3.237, 1.873, -8.172], [-4.855, -0.934, -8.172], [-1.618, 4.676, -8.172], [-4.858, 2.805, -7.502], [-3.238, 0.002, -7.503], [-1.617, 2.805, -7.503], [-3.239, 0.002, -5.55], [-0.0, 0.002, -5.55], [-1.619, 2.807, -5.55], [-0.0, 1.871, -4.891], [-1.62, 4.676, -4.891], [-3.239, 1.871, -4.891], [0.0, 1.87, -2.929], [-1.619, 4.675, -2.929], [-3.239, 1.87, -2.929], [-3.239, 0.0, -2.296], [0.0, 0.0, -2.296], [-1.619, 2.805, -2.296], [-3.239, 0.0, -0.316], [0.0, 0.0, -0.316], [-1.619, 2.805, -0.316], [0.0, 1.87, 0.316], [-1.619, 4.675, 0.316], [-3.239, 1.87, 0.316], [0.0, 1.87, 2.296], [-1.619, 4.675, 2.296], [-3.239, 1.87, 2.296], [-3.239, 0.0, 2.929], [0.0, 0.0, 2.929], [-1.619, 2.805, 2.929], [-3.239, -0.002, 4.918], [-0.0, -0.002, 4.907], [-1.62, 2.803, 4.914], [-0.003, 1.862, 5.525], [-1.614, 4.672, 5.525], [-3.243, 1.872, 5.525], [-0.0, 5.603, 8.16], [-3.252, 1.88, 7.515], [-0.007, 1.844, 7.517], [-3.239, -0.006, 8.075], [-1.62, 2.8, 8.113], [-1.599, 4.673, 7.514], [-3.239, -0.007, 10.035], [-1.619, 2.8, 10.094], [-1.665, -0.942, 10.796], [-3.215, 1.828, 10.79], [0.018, 1.901, 10.79], [0.0, -0.006, 10.223], [0.003, -0.022, 13.052], [-2.434, -1.426, 13.11], [0.016, 2.79, 13.114], [-2.42, 1.37, 13.105], [-1.604, -0.02, 15.299], [-4.049, 1.383, 15.297], [-4.042, -1.436, 15.296], [-1.615, 2.78, 15.332], [-0.801, 4.188, 17.531], [-0.803, 1.372, 17.533], [-3.236, -0.025, 17.515], [-3.236, 2.78, 17.534], [-2.432, 1.37, 19.743], [-2.43, -1.417, 19.744], [0.002, -0.023, 19.751], [0.017, 2.781, 19.746]]}, "structure_relaxed_in_r2scan": {"lattice_angstrom": [[0.0, 5.61, 0.0], [-4.858, -2.805, 0.0], [-1.617, -0.951, 36.842]], "species": ["Zn", "Zn", "Zn", "Nb", "Zn", "Zn", "Zn", "O", "O", "O", "Zn", "Zn", "Zn", "O", "O", "O", "Zn", "Zn", "Zn", "O", "O", "O", "Zn", "Zn", "Zn", "O", "O", "O", "Zn", "Zn", "Zn", "O", "O", "O", "Zn", "Zn", "Zn", "O", "O", "O", "Zn", "Zn", "Zn", "O", "O", "O", "Zn", "Zn", "Zn", "Zn", "O", "O", "Zn", "Zn", "O", "O", "O", "Zn", "Zn", "Zn", "O", "Nb", "Zn", "Zn", "Zn", "Zn", "Zn", "Zn", "Nb", "Zn", "Zn", "Nb", "Zn", "Zn", "Zn", "Nb", "Zn"], "cartesian_positions_angstrom": [[-2.47, 2.321, -14.817], [-2.39, -0.484, -14.827], [-4.852, -1.831, -14.823], [-4.857, 0.935, -14.82], [-1.3, 2.919, -12.703], [-0.06, 5.279, -12.705], [-3.496, 0.218, -12.704], [-1.624, 2.791, -10.791], [-0.008, 0.012, -10.792], [-3.223, 0.002, -10.793], [-3.239, 1.878, -10.124], [-1.624, 4.67, -10.124], [-4.849, -0.938, -10.124], [-3.239, 1.871, -8.17], [-4.855, -0.934, -8.17], [-1.619, 4.673, -8.17], [-4.858, 2.805, -7.509], [-3.237, 0.001, -7.509], [-1.618, 2.804, -7.509], [-3.239, 0.001, -5.548], [-0.001, 0.001, -5.547], [-1.62, 2.806, -5.548], [-0.0, 1.871, -4.898], [-1.62, 4.675, -4.898], [-3.239, 1.871, -4.898], [0.0, 1.87, -2.929], [-1.619, 4.675, -2.929], [-3.239, 1.87, -2.929], [-3.239, 0.0, -2.296], [0.0, 0.0, -2.296], [-1.619, 2.805, -2.296], [-3.239, 0.0, -0.316], [0.0, 0.0, -0.316], [-1.619, 2.805, -0.316], [0.0, 1.87, 0.316], [-1.619, 4.675, 0.316], [-3.239, 1.87, 0.316], [0.0, 1.87, 2.296], [-1.619, 4.675, 2.296], [-3.239, 1.87, 2.296], [-3.239, 0.0, 2.929], [0.0, 0.0, 2.929], [-1.619, 2.805, 2.929], [-3.238, -0.003, 4.908], [0.0, -0.003, 4.894], [-1.619, 2.801, 4.904], [-0.002, 1.86, 5.532], [-1.612, 4.672, 5.532], [-3.243, 1.872, 5.532], [0.001, 5.603, 8.186], [-3.254, 1.88, 7.506], [-0.005, 1.84, 7.506], [-3.238, -0.007, 8.087], [-1.618, 2.797, 8.125], [-1.595, 4.673, 7.506], [-3.234, -0.012, 10.03], [-1.616, 2.79, 10.08], [-1.662, -0.955, 10.8], [-3.209, 1.82, 10.802], [0.023, 1.899, 10.797], [0.002, -0.012, 10.22], [0.006, -0.018, 13.051], [-2.422, -1.411, 13.104], [0.004, 2.778, 13.102], [-2.436, 1.382, 13.102], [-1.614, -0.017, 15.295], [-4.051, 1.386, 15.296], [-4.044, -1.418, 15.292], [-1.619, 2.786, 15.354], [-0.802, 4.19, 17.553], [-0.801, 1.371, 17.55], [-3.235, -0.022, 17.537], [-3.248, 2.786, 17.551], [-2.433, 1.372, 19.774], [-2.43, -1.412, 19.77], [0.002, -0.02, 19.779], [0.015, 2.786, 19.771]]}}, {"contact_face": "(100)", "contact_strains_percent": [1.7, -2.2], "area_angstrom2": 45.4, "formula": "Nb13O51Zn78", "electron_barrier_eV": -0.66, "hole_barrier_eV": 3.16, "interface_energy_J_per_m2": 1.12, "rough_electron_barrier_at_the_opposite_face_eV": 0.24, "depth_of_the_deepest_atom_whose_bonding_differs_from_the_bulks_angstrom": 5.4, "k_mesh": [6, 4, 1], "largest_force_eV_per_angstrom": 0.068, "relaxation_settled": true, "thickest_mixed_layer_angstrom": 1.2, "contact_atoms": 46, "contact_atoms_over_3.6_angstrom_from_the_semiconductors": 30, "structure_from_the_learned_potential": {"lattice_angstrom": [[0.0, 5.61, 0.0], [-8.097, -2.805, 0.0], [3.608, 4.076, 40.448]], "species": ["Zn", "Zn", "Nb", "Nb", "Zn", "Nb", "Zn", "Zn", "Zn", "Zn", "Zn", "Zn", "O", "O", "O", "O", "O", "Zn", "Zn", "Zn", "Zn", "Zn", "O", "O", "O", "O", "O", "Zn", "Zn", "Zn", "Zn", "Zn", "O", "O", "O", "O", "O", "Zn", "Zn", "Zn", "Zn", "Zn", "O", "O", "O", "O", "O", "Zn", "Zn", "Zn", "Zn", "Zn", "O", "O", "O", "O", "O", "Zn", "Zn", "Zn", "Zn", "Zn", "O", "O", "O", "O", "O", "Zn", "Zn", "Zn", "Zn", "Zn", "O", "O", "O", "O", "O", "Zn", "Zn", "Zn", "Zn", "Zn", "Zn", "Zn", "O", "O", "O", "Zn", "Zn", "O", "Zn", "O", "O", "O", "Zn", "O", "Zn", "Zn", "Zn", "O", "Zn", "O", "O", "O", "O", "O", "Nb", "Nb", "O", "Nb", "Nb", "O", "Zn", "Zn", "Zn", "Zn", "Zn", "Zn", "Nb", "Nb", "Nb", "Zn", "Zn", "Zn", "Zn", "Zn", "Zn", "Zn", "Zn", "Zn", "Nb", "Nb", "Nb", "Zn", "Zn", "Zn", "Zn", "Zn", "Zn", "Zn", "Zn", "Zn"], "cartesian_positions_angstrom": [[-2.932, 1.458, -14.728], [-0.234, 4.265, -14.726], [-0.224, 1.501, -14.712], [-2.943, 4.225, -14.703], [-5.63, -1.346, -14.686], [-5.634, 1.456, -14.677], [-1.571, 0.057, -12.883], [-7.119, 2.811, -12.751], [-4.133, 0.121, -12.73], [-1.597, 2.849, -12.73], [-6.853, 0.014, -12.719], [-4.413, 2.898, -12.713], [-8.052, 2.755, -10.866], [-3.284, 0.052, -10.833], [-6.508, -0.041, -10.757], [-1.609, 2.792, -10.746], [-4.83, 2.831, -10.755], [-1.636, 4.68, -10.172], [-0.016, 1.799, -10.114], [-6.438, 1.828, -10.112], [-4.868, -0.932, -10.086], [-3.228, 1.876, -10.084], [-1.621, 4.686, -8.208], [-6.472, 1.867, -8.161], [-0.002, 1.859, -8.159], [-4.855, -0.93, -8.14], [-3.235, 1.874, -8.136], [-1.611, 2.82, -7.517], [-0.004, 5.599, -7.511], [-3.228, -0.0, -7.5], [-6.486, -0.005, -7.501], [-4.86, 2.805, -7.494], [-6.48, 0.001, -5.541], [-3.235, 0.001, -5.541], [-4.859, 2.806, -5.535], [-0.002, -0.002, -5.55], [-1.617, 2.81, -5.553], [-0.003, 1.868, -4.901], [-4.858, -0.932, -4.899], [-6.48, 1.87, -4.898], [-1.618, 4.674, -4.896], [-3.235, 1.873, -4.902], [0.0, 1.87, -2.929], [-4.858, -0.935, -2.929], [-6.478, 1.87, -2.929], [-1.619, 4.675, -2.929], [-3.239, 1.87, -2.929], [-6.478, 0.0, -2.296], [-3.239, 0.0, -2.296], [-4.858, 2.805, -2.296], [0.0, 0.0, -2.296], [-1.619, 2.805, -2.296], [-6.478, 0.0, -0.316], [-3.239, 0.0, -0.316], [-4.858, 2.805, -0.316], [0.0, 0.0, -0.316], [-1.619, 2.805, -0.316], [0.0, 1.87, 0.316], [-4.858, -0.935, 0.316], [-6.478, 1.87, 0.316], [-1.619, 4.675, 0.316], [-3.239, 1.87, 0.316], [0.0, 1.87, 2.296], [-4.858, -0.935, 2.296], [-6.478, 1.87, 2.296], [-1.619, 4.675, 2.296], [-3.239, 1.87, 2.296], [-6.478, 0.0, 2.929], [-3.239, 0.0, 2.929], [-4.858, 2.805, 2.929], [0.0, 0.0, 2.929], [-1.619, 2.805, 2.929], [-6.474, 0.007, 4.963], [-3.216, -0.013, 4.914], [-4.858, 2.814, 4.944], [0.011, 0.019, 4.899], [-1.664, 2.78, 4.912], [-0.023, 1.891, 5.344], [-4.817, -0.925, 5.571], [-6.474, 1.888, 5.549], [-1.61, 4.673, 5.684], [-3.279, 1.822, 5.578], [-1.719, 3.13, 7.697], [-0.366, -0.066, 7.714], [-4.899, -0.805, 7.566], [-3.314, 1.942, 7.611], [-6.613, 1.969, 7.549], [-6.564, 0.077, 8.119], [-4.975, 2.914, 8.139], [-0.215, 1.871, 8.129], [-3.375, 0.125, 8.437], [-1.731, 4.712, 8.881], [-5.03, 3.001, 10.114], [-6.619, 0.147, 10.12], [-0.235, 2.045, 10.234], [-3.584, 0.21, 10.536], [-6.559, 1.961, 10.7], [-1.846, 4.885, 10.825], [-3.466, 2.096, 10.859], [-8.174, -2.535, 11.103], [-5.167, -0.848, 11.038], [-1.648, 2.946, 11.257], [-3.698, 3.087, 12.627], [-6.449, 1.669, 12.716], [-6.137, -1.378, 12.783], [-1.822, 0.724, 13.057], [-7.938, -2.478, 13.169], [-1.892, 2.563, 13.399], [-0.569, 4.043, 13.823], [-5.031, 2.645, 13.97], [-6.991, 0.031, 14.043], [-4.953, 0.768, 14.432], [-0.636, 1.381, 15.872], [-3.283, 1.311, 15.891], [-3.291, 3.902, 15.942], [-0.694, 4.212, 15.993], [-6.096, -1.624, 16.076], [-6.092, 1.328, 16.254], [-2.027, -0.062, 17.906], [-7.421, -0.096, 17.971], [-4.716, 2.727, 18.041], [-2.017, 2.728, 17.986], [-7.442, 2.754, 18.034], [-4.689, -0.101, 17.905], [-3.364, 1.306, 19.914], [-0.678, 4.141, 19.902], [-6.064, -1.453, 19.939], [-0.685, 1.331, 19.92], [-6.072, 1.305, 19.926], [-3.362, 4.16, 19.918], [-2.018, -0.074, 21.871], [-7.433, -0.07, 21.87], [-4.717, 2.73, 21.855], [-2.027, 2.733, 21.859], [-7.416, 2.732, 21.862], [-4.722, -0.071, 21.876], [-3.369, 1.339, 23.811], [-0.668, 4.13, 23.816], [-6.068, -1.473, 23.792], [-0.684, 1.318, 23.808], [-6.068, 1.328, 23.806], [-3.357, 4.142, 23.802]]}, "structure_relaxed_in_r2scan": {"lattice_angstrom": [[0.0, 5.61, 0.0], [-8.097, -2.805, 0.0], [3.591, 4.098, 40.493]], "species": ["Zn", "Zn", "Nb", "Nb", "Zn", "Nb", "Zn", "Zn", "Zn", "Zn", "Zn", "Zn", "O", "O", "O", "O", "O", "Zn", "Zn", "Zn", "Zn", "Zn", "O", "O", "O", "O", "O", "Zn", "Zn", "Zn", "Zn", "Zn", "O", "O", "O", "O", "O", "Zn", "Zn", "Zn", "Zn", "Zn", "O", "O", "O", "O", "O", "Zn", "Zn", "Zn", "Zn", "Zn", "O", "O", "O", "O", "O", "Zn", "Zn", "Zn", "Zn", "Zn", "O", "O", "O", "O", "O", "Zn", "Zn", "Zn", "Zn", "Zn", "O", "O", "O", "O", "O", "Zn", "Zn", "Zn", "Zn", "Zn", "Zn", "Zn", "O", "O", "O", "Zn", "Zn", "O", "Zn", "O", "O", "O", "Zn", "O", "Zn", "Zn", "Zn", "O", "Zn", "O", "O", "O", "O", "O", "Nb", "Nb", "O", "Nb", "Nb", "O", "Zn", "Zn", "Zn", "Zn", "Zn", "Zn", "Nb", "Nb", "Nb", "Zn", "Zn", "Zn", "Zn", "Zn", "Zn", "Zn", "Zn", "Zn", "Nb", "Nb", "Nb", "Zn", "Zn", "Zn", "Zn", "Zn", "Zn", "Zn", "Zn", "Zn"], "cartesian_positions_angstrom": [[-2.942, 1.464, -14.739], [-0.235, 4.261, -14.753], [-0.226, 1.503, -14.705], [-2.949, 4.224, -14.689], [-5.635, -1.345, -14.7], [-5.637, 1.458, -14.662], [-1.576, 0.061, -12.914], [-7.139, 2.819, -12.739], [-4.132, 0.109, -12.717], [-1.598, 2.85, -12.717], [-6.855, 0.023, -12.702], [-4.427, 2.889, -12.69], [-8.044, 2.747, -10.81], [-3.292, 0.061, -10.775], [-6.511, -0.043, -10.719], [-1.61, 2.797, -10.717], [-4.826, 2.839, -10.707], [-1.643, 4.688, -10.179], [-0.021, 1.796, -10.123], [-6.429, 1.827, -10.112], [-4.866, -0.922, -10.07], [-3.226, 1.888, -10.065], [-1.624, 4.686, -8.19], [-6.47, 1.864, -8.137], [-0.004, 1.856, -8.141], [-4.856, -0.929, -8.106], [-3.235, 1.877, -8.1], [-1.606, 2.823, -7.523], [-0.003, 5.597, -7.523], [-3.226, 0.0, -7.502], [-6.491, -0.006, -7.506], [-4.862, 2.806, -7.494], [-6.481, -0.001, -5.529], [-3.234, -0.0, -5.526], [-4.859, 2.805, -5.519], [-0.001, -0.003, -5.543], [-1.615, 2.81, -5.541], [-0.003, 1.865, -4.91], [-4.858, -0.931, -4.907], [-6.48, 1.869, -4.906], [-1.616, 4.674, -4.904], [-3.233, 1.874, -4.91], [0.0, 1.87, -2.929], [-4.858, -0.935, -2.929], [-6.478, 1.87, -2.929], [-1.619, 4.675, -2.929], [-3.239, 1.87, -2.929], [-6.478, 0.0, -2.296], [-3.239, 0.0, -2.296], [-4.858, 2.805, -2.296], [0.0, 0.0, -2.296], [-1.619, 2.805, -2.296], [-6.478, 0.0, -0.316], [-3.239, 0.0, -0.316], [-4.858, 2.805, -0.316], [0.0, 0.0, -0.316], [-1.619, 2.805, -0.316], [0.0, 1.87, 0.316], [-4.858, -0.935, 0.316], [-6.478, 1.87, 0.316], [-1.619, 4.675, 0.316], [-3.239, 1.87, 0.316], [0.0, 1.87, 2.296], [-4.858, -0.935, 2.296], [-6.478, 1.87, 2.296], [-1.619, 4.675, 2.296], [-3.239, 1.87, 2.296], [-6.478, 0.0, 2.929], [-3.239, 0.0, 2.929], [-4.858, 2.805, 2.929], [0.0, 0.0, 2.929], [-1.619, 2.805, 2.929], [-6.467, -0.006, 4.954], [-3.203, -0.023, 4.913], [-4.853, 2.801, 4.94], [0.023, 0.018, 4.891], [-1.666, 2.764, 4.894], [-0.021, 1.889, 5.343], [-4.805, -0.935, 5.575], [-6.472, 1.88, 5.562], [-1.601, 4.65, 5.667], [-3.27, 1.813, 5.603], [-1.683, 3.1, 7.727], [-0.336, -0.095, 7.735], [-4.88, -0.808, 7.559], [-3.297, 1.923, 7.625], [-6.584, 1.948, 7.555], [-6.547, 0.052, 8.144], [-4.949, 2.915, 8.146], [-0.195, 1.835, 8.162], [-3.371, 0.114, 8.481], [-1.724, 4.706, 8.885], [-5.012, 3.026, 10.108], [-6.607, 0.13, 10.127], [-0.211, 2.01, 10.285], [-3.563, 0.214, 10.557], [-6.524, 1.954, 10.691], [-1.816, 4.874, 10.838], [-3.473, 2.109, 10.881], [-8.135, -2.572, 11.163], [-5.155, -0.838, 11.082], [-1.64, 2.926, 11.265], [-3.672, 2.994, 12.675], [-6.362, 1.666, 12.671], [-6.067, -1.358, 12.844], [-1.8, 0.705, 13.103], [-7.881, -2.524, 13.222], [-1.846, 2.524, 13.4], [-0.574, 4.046, 13.758], [-5.059, 2.702, 14.026], [-6.939, 0.104, 14.068], [-4.945, 0.813, 14.465], [-0.682, 1.427, 15.952], [-3.329, 1.297, 15.936], [-3.318, 3.984, 16.026], [-0.739, 4.23, 15.995], [-6.12, -1.538, 16.116], [-6.176, 1.453, 16.272], [-2.064, -0.046, 17.923], [-7.45, -0.046, 17.983], [-4.743, 2.76, 18.05], [-2.041, 2.74, 18.018], [-7.478, 2.8, 18.061], [-4.742, -0.054, 17.97], [-3.393, 1.333, 19.938], [-0.706, 4.157, 19.932], [-6.095, -1.437, 19.964], [-0.706, 1.349, 19.948], [-6.103, 1.339, 19.958], [-3.385, 4.173, 19.948], [-2.042, -0.051, 21.898], [-7.457, -0.044, 21.901], [-4.739, 2.746, 21.89], [-2.049, 2.754, 21.897], [-7.443, 2.757, 21.895], [-4.747, -0.053, 21.903], [-3.384, 1.36, 23.848], [-0.702, 4.149, 23.852], [-6.099, -1.457, 23.822], [-0.701, 1.337, 23.836], [-6.097, 1.352, 23.841], [-3.389, 4.168, 23.828]]}}], "notes_on_the_results": {"notes": ["in cell 2 one or more of the contact's atoms have at least four O neighbours, as in their oxide, which the mixed layer's thickness can miss; the barrier is that of this reacted interface", "at electron barriers under 0.37 eV the Fermi level is inside r²SCAN's own conduction band, whose electrons may hold the barrier up", "the search could add or remove atoms at the chemical potentials given, as if from a reservoir, and the interface energy includes what that gained; had the two crystals been their only source, with pure elements left over, the same cells would give 1.27 J/m², or less if those elements reacted in turn"]}, "run_times": ["structure search with the learned potential PET-MAD, 2 runs (77 to 142 atoms): 284 to 794 s each on 16 vCPUs (AMD EPYC).", "r²SCAN relaxation in our DFT code, 2 runs (77 to 142 atoms): 81 to 716 s each on 16 vCPUs (AMD EPYC, Intel Xeon).", "r²SCAN single point in our DFT code (77 atoms): 272 s on 16 vCPUs (AMD EPYC).", "r²SCAN single point in our DFT code (142 atoms): 158 s on 16 vCPUs (AMD EPYC)."]}